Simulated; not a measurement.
{"material": "NiAl(110) on Ti-ended Ti₅Si₃(10−11) (Mn₅Si₃ structure)", "family": "metal films on silicides and a germanide", "design": {"metal": "NiAl(110)", "substrate": "Ti5Si3(10-11):Ti"}, "interface": "NiAl(110) on Ti-ended Ti₅Si₃(10−11) (Mn₅Si₃ structure)", "metal_structure": "caesium chloride", "model": "A clean film on a clean face, at 0 K. It is strained to a common cell with at least six of its atoms to a layer, and never to a smaller one or a multiple of that, even where the two lattices match, so it usually meets the face at many different sites. The work of adhesion is the work to part them, or twice the metal's surface energy if that is less. The contact angle follows from it by the Young–Dupré equation.", "method": "r²SCAN+rVV10 with PAW at 450 eV, in the DFT code. The learned potential PET-MAD searched for the face's reconstruction and the film's placing, and DFT relaxed the lowest that it found, with the ceramic's lower half held and the film's outer layers rigid. There is no dipole correction. Each material's crystal and surface energy, and an insulator's band edges, were calculated once beforehand, and aren't among this design's timed runs.", "check_against_measurements": {"summary": "No measurement of wetting was found for these crystals, so the values are unchecked. On insulating oxides and halides, the same method's changes were 0.73 J/m² off, against 0.84 for predicting none.", "properties": {}}, "warnings": ["This face's ending names its highest atoms, or an ionic crystal's highest cation, which needn't make up its whole outer plane.", "To fit the cell, the film is strained by over 7% in one direction, far more than a thick film would hold. The work to part is that strained film's, while the metal's surface energy, which sets the contact angle and caps the work of adhesion, is the unstrained one.", "The film is perfectly ordered, and none of its elements is let gather at a face. Its contact angle is only formal."], "caution": "Some of these results are doubtful; see the notes after them.", "work_of_adhesion_J_per_m2": 3.33, "work_to_part_J_per_m2": 3.33, "work_to_part_before_sides_relax_J_per_m2": 3.89, "work_to_part_by_PET_MAD_J_per_m2": 2.91, "given_back_as_sides_relax_J_per_m2": {"film": 0.41, "ceramic": 0.15}, "contact_angle_degrees": 48, "metal_surface_energy_J_per_m2": 2.0, "ceramic_surface_energy_mean_of_both_faces_J_per_m2": 2.6, "first_layer_above_highest_ceramic_atom_angstrom": 1.48, "first_layer_to_nearest_ceramic_atom": {"Al–Ti": {"least_angstrom": 2.58, "mean_angstrom": 2.81, "film_atoms": 10, "film_atoms_near_the_least": 8, "near_means_within_angstrom": 0.35}, "Al–Si": {"least_angstrom": 2.59, "mean_angstrom": 2.96, "film_atoms": 10, "film_atoms_near_the_least": 7, "near_means_within_angstrom": 0.35}, "Ni–Ti": {"least_angstrom": 2.26, "mean_angstrom": 2.53, "film_atoms": 10, "film_atoms_near_the_least": 6, "near_means_within_angstrom": 0.35}, "Ni–Si": {"least_angstrom": 2.26, "mean_angstrom": 3.07, "film_atoms": 10, "film_atoms_near_the_least": 4, "near_means_within_angstrom": 0.35}}, "in_the_top_angstrom_of_a_cell_of_the_bare_face": "5 Ti and 2 Si", "area_angstrom2": 122.1, "film_principal_strains": [0.0769, -0.0182], "angle_as_laid_between_film_shortest_in_plane_bond_and_face_shortest_repeat_degrees": 50.8, "k_mesh": [3, 2, 1], "crystals": ["Ti₅Si₃ is indexed in P63/mcm, with a = 7.432 Å, c = 5.100 Å, as DFT relaxed it. It started from the Crystallography Open Database's entry 1541130, which PET-MAD relaxed first.", "NiAl is indexed in Pm-3m, with a = 2.857 Å, as DFT relaxed it. It started from the Crystallography Open Database's entry 9008802, which PET-MAD relaxed first."], "structure_relaxed_by_PET_MAD": {"cell_angstrom": [[5.95, 6.771, 0.0], [-12.077, 6.771, 0.0], [0.0, 0.0, 29.799]], "elements": ["Ti", "Ti", "Ti", "Ti", "Si", "Si", "Ti", "Ti", "Ti", "Ti", "Si", "Si", "Ti", "Ti", "Si", "Si", "Ti", "Ti", "Ti", "Ti", "Si", "Si", "Ti", "Ti", "Ti", "Ti", "Si", "Si", "Ti", "Ti", "Si", "Si", "Ti", "Ti", "Ti", "Ti", "Si", "Si", "Ti", "Ti", "Ti", "Ti", "Si", "Si", "Ti", "Ti", "Si", "Si", "Ti", "Ti", "Ti", "Ti", "Si", "Si", "Ti", "Ti", "Ti", "Ti", "Si", "Si", "Ti", "Ti", "Si", "Si", "Ti", "Ti", "Ti", "Ti", "Si", "Si", "Ti", "Ti", "Ti", "Ti", "Si", "Si", "Ti", "Ti", "Si", "Si", "Ti", "Ti", "Ti", "Ti", "Si", "Si", "Ti", "Ti", "Ti", "Ti", "Si", "Si", "Ti", "Ti", "Si", "Si", "Al", "Al", "Al", "Al", "Al", "Al", "Al", "Al", "Al", "Al", "Ni", "Ni", "Ni", "Ni", "Ni", "Ni", "Ni", "Ni", "Ni", "Ni", "Al", "Al", "Al", "Al", "Al", "Al", "Al", "Al", "Al", "Al", "Ni", "Ni", "Ni", "Ni", "Ni", "Ni", "Ni", "Ni", "Ni", "Ni", "Al", "Al", "Al", "Al", "Al", "Al", "Al", "Al", "Al", "Al", "Ni", "Ni", "Ni", "Ni", "Ni", "Ni", "Ni", "Ni", "Ni", "Ni", "Al", "Al", "Al", "Al", "Al", "Al", "Al", "Al", "Al", "Al", "Ni", "Ni", "Ni", "Ni", "Ni", "Ni", "Ni", "Ni", "Ni", "Ni"], "positions_angstrom": [[-6.746, 4.124, 16.78], [2.606, 4.212, 16.578], [-1.953, 4.018, 16.44], [-4.814, 10.841, 16.221], [-6.93, 6.668, 16.27], [2.259, 6.664, 16.172], [-4.356, 6.131, 16.202], [4.938, 6.192, 16.128], [-2.993, 8.824, 15.79], [0.272, 2.177, 15.811], [-10.604, 6.577, 15.932], [-1.828, 6.48, 15.791], [0.167, 8.228, 15.978], [-8.744, 8.377, 15.744], [-4.438, 3.656, 15.477], [-7.293, 10.499, 15.331], [-8.712, 5.259, 14.795], [0.281, 5.228, 14.954], [-2.704, 1.842, 14.814], [-5.766, 8.525, 14.746], [-1.202, 10.04, 14.33], [1.888, 3.326, 14.223], [-5.79, 5.518, 14.166], [3.318, 5.564, 14.135], [-2.784, 4.815, 13.836], [-5.779, 11.711, 13.764], [-0.747, 0.57, 13.824], [-3.83, 7.228, 13.821], [-1.223, 7.601, 13.562], [-10.239, 7.608, 13.54], [1.335, 7.182, 13.53], [-7.685, 7.198, 13.42], [-3.555, 9.629, 12.911], [-0.452, 2.891, 12.877], [-4.966, 2.853, 12.87], [-7.982, 9.65, 12.822], [-3.824, 12.119, 12.256], [-0.782, 5.345, 12.304], [-7.208, 4.893, 12.182], [1.797, 4.939, 12.168], [3.258, 7.625, 11.852], [-5.739, 7.598, 11.817], [-4.631, 5.178, 11.836], [4.385, 5.203, 11.803], [-2.701, 6.929, 11.504], [-11.709, 6.951, 11.502], [-1.332, 9.155, 11.44], [1.75, 2.406, 11.436], [-2.664, 3.892, 10.842], [-5.728, 10.663, 10.842], [0.312, 7.279, 10.842], [-8.702, 7.279, 10.842], [-1.046, 1.991, 10.234], [-4.109, 8.762, 10.234], [-2.729, 11.002, 10.189], [0.335, 4.232, 10.189], [-5.611, 3.558, 9.853], [-8.675, 10.329, 9.853], [-6.757, 5.976, 9.799], [2.257, 5.976, 9.799], [-4.151, 6.239, 9.484], [4.862, 6.239, 9.484], [-4.619, 12.629, 9.426], [-1.555, 5.858, 9.426], [2.596, 8.317, 8.8], [-6.418, 8.317, 8.8], [-1.872, 8.34, 8.846], [1.192, 1.57, 8.846], [-3.726, 3.977, 8.15], [-6.789, 10.748, 8.15], [-4.187, 10.36, 8.166], [-1.124, 3.589, 8.166], [-8.678, 6.296, 7.784], [0.336, 6.296, 7.784], [-1.553, 10.703, 7.892], [1.511, 3.932, 7.892], [-5.612, 5.69, 7.456], [3.402, 5.69, 7.456], [-1.098, 1.095, 7.441], [-4.162, 7.866, 7.441], [0.352, 9.311, 6.953], [-8.661, 9.311, 6.953], [-5.584, 12.683, 6.923], [-2.52, 5.912, 6.923], [1.961, 7.46, 6.247], [-7.053, 7.46, 6.247], [-2.552, 2.793, 6.05], [-5.615, 9.564, 6.05], [-2.42, 9.091, 6.084], [0.644, 2.32, 6.084], [-3.617, 11.328, 5.814], [-0.553, 4.557, 5.814], [-7.057, 4.899, 5.5], [1.957, 4.899, 5.5], [-4.392, 4.437, 5.65], [-7.456, 11.208, 5.65], [9.876, 12.717, 18.494], [6.316, 10.636, 18.216], [2.736, 8.59, 18.035], [5.082, 13.236, 18.238], [1.553, 11.117, 18.291], [3.908, 15.779, 18.33], [0.741, 15.054, 17.651], [-2.947, 12.466, 17.915], [-0.884, 17.153, 18.09], [7.69, 8.137, 18.188], [6.552, 5.863, 18.184], [8.834, 10.249, 18.691], [5.148, 8.27, 18.164], [7.44, 13.093, 18.301], [3.911, 10.956, 18.707], [0.349, 8.829, 18.457], [2.679, 13.544, 18.321], [-0.158, 12.841, 18.288], [1.862, 17.024, 18.386], [-1.831, 14.752, 18.252], [5.816, 6.977, 20.262], [8.101, 11.734, 20.335], [4.597, 9.513, 20.337], [6.916, 14.33, 20.344], [3.319, 12.414, 20.394], [-0.269, 10.418, 20.198], [2.113, 15.103, 20.258], [-1.448, 13.076, 20.284], [0.859, 17.887, 20.301], [9.43, 8.857, 20.403], [10.524, 11.287, 20.378], [7.008, 9.315, 20.319], [3.378, 7.326, 20.311], [5.72, 11.962, 20.296], [2.132, 9.875, 20.306], [4.505, 14.663, 20.338], [0.985, 12.753, 20.385], [-2.627, 10.727, 20.336], [-0.232, 15.487, 20.13], [-3.851, 13.361, 20.187], [9.938, 12.682, 22.279], [6.35, 10.651, 22.279], [2.762, 8.62, 22.279], [5.125, 13.36, 22.279], [1.537, 11.328, 22.279], [3.899, 16.068, 22.279], [0.312, 14.037, 22.279], [-3.276, 12.005, 22.279], [-0.914, 16.745, 22.279], [7.576, 7.943, 22.279], [6.395, 5.573, 22.279], [8.757, 10.313, 22.279], [5.169, 8.281, 22.279], [7.531, 13.021, 22.279], [3.944, 10.99, 22.279], [0.356, 8.958, 22.279], [2.718, 13.698, 22.279], [-0.87, 11.667, 22.279], [1.493, 16.406, 22.279], [-2.095, 14.375, 22.279], [5.782, 6.927, 24.299], [8.144, 11.667, 24.299], [4.556, 9.636, 24.299], [6.918, 14.375, 24.299], [3.331, 12.344, 24.299], [-0.257, 10.313, 24.299], [2.105, 15.052, 24.299], [-1.482, 13.021, 24.299], [0.88, 17.761, 24.299], [9.37, 8.958, 24.299], [10.551, 11.328, 24.299], [6.963, 9.297, 24.299], [3.375, 7.266, 24.299], [5.737, 12.005, 24.299], [2.15, 9.974, 24.299], [4.512, 14.714, 24.299], [0.924, 12.682, 24.299], [-2.663, 10.651, 24.299], [-0.301, 15.391, 24.299], [-3.889, 13.36, 24.299]]}, "structure_relaxed_by_DFT": {"cell_angstrom": [[5.95, 6.771, 0.0], [-12.077, 6.771, 0.0], [0.0, 0.0, 29.799]], "elements": ["Ti", "Ti", "Ti", "Ti", "Si", "Si", "Ti", "Ti", "Ti", "Ti", "Si", "Si", "Ti", "Ti", "Si", "Si", "Ti", "Ti", "Ti", "Ti", "Si", "Si", "Ti", "Ti", "Ti", "Ti", "Si", "Si", "Ti", "Ti", "Si", "Si", "Ti", "Ti", "Ti", "Ti", "Si", "Si", "Ti", "Ti", "Ti", "Ti", "Si", "Si", "Ti", "Ti", "Si", "Si", "Ti", "Ti", "Ti", "Ti", "Si", "Si", "Ti", "Ti", "Ti", "Ti", "Si", "Si", "Ti", "Ti", "Si", "Si", "Ti", "Ti", "Ti", "Ti", "Si", "Si", "Ti", "Ti", "Ti", "Ti", "Si", "Si", "Ti", "Ti", "Si", "Si", "Ti", "Ti", "Ti", "Ti", "Si", "Si", "Ti", "Ti", "Ti", "Ti", "Si", "Si", "Ti", "Ti", "Si", "Si", "Al", "Al", "Al", "Al", "Al", "Al", "Al", "Al", "Al", "Al", "Ni", "Ni", "Ni", "Ni", "Ni", "Ni", "Ni", "Ni", "Ni", "Ni", "Al", "Al", "Al", "Al", "Al", "Al", "Al", "Al", "Al", "Al", "Ni", "Ni", "Ni", "Ni", "Ni", "Ni", "Ni", "Ni", "Ni", "Ni", "Al", "Al", "Al", "Al", "Al", "Al", "Al", "Al", "Al", "Al", "Ni", "Ni", "Ni", "Ni", "Ni", "Ni", "Ni", "Ni", "Ni", "Ni", "Al", "Al", "Al", "Al", "Al", "Al", "Al", "Al", "Al", "Al", "Ni", "Ni", "Ni", "Ni", "Ni", "Ni", "Ni", "Ni", "Ni", "Ni"], "positions_angstrom": [[-6.715, 4.11, 16.739], [2.58, 4.218, 16.524], [-1.961, 3.985, 16.412], [-4.842, 10.836, 16.159], [-6.951, 6.654, 16.258], [2.231, 6.681, 16.102], [-4.381, 6.125, 16.164], [4.906, 6.214, 16.102], [-3.013, 8.82, 15.772], [0.265, 2.128, 15.776], [-10.615, 6.569, 15.944], [-1.852, 6.493, 15.845], [0.159, 8.248, 15.951], [-8.762, 8.384, 15.738], [-4.432, 3.648, 15.466], [-7.304, 10.491, 15.317], [-8.73, 5.254, 14.767], [0.254, 5.221, 14.922], [-2.718, 1.854, 14.767], [-5.804, 8.501, 14.746], [-1.23, 10.034, 14.307], [1.855, 3.313, 14.191], [-5.812, 5.511, 14.15], [3.295, 5.545, 14.113], [-2.794, 4.826, 13.82], [-5.811, 11.687, 13.711], [-0.766, 0.563, 13.805], [-3.849, 7.234, 13.814], [-1.246, 7.592, 13.562], [-10.261, 7.591, 13.533], [1.32, 7.182, 13.536], [-7.712, 7.194, 13.394], [-3.575, 9.627, 12.891], [-0.47, 2.88, 12.847], [-4.985, 2.849, 12.848], [-8.001, 9.652, 12.809], [-3.827, 12.114, 12.252], [-0.787, 5.342, 12.304], [-7.216, 4.879, 12.17], [1.786, 4.939, 12.154], [3.262, 7.622, 11.856], [-5.741, 7.6, 11.822], [-4.635, 5.174, 11.832], [4.37, 5.193, 11.784], [-2.71, 6.924, 11.501], [-11.721, 6.942, 11.493], [-1.332, 9.144, 11.434], [1.754, 2.403, 11.441], [-2.664, 3.892, 10.842], [-5.728, 10.663, 10.842], [0.312, 7.279, 10.842], [-8.702, 7.279, 10.842], [-1.046, 1.991, 10.234], [-4.109, 8.762, 10.234], [-2.729, 11.002, 10.189], [0.335, 4.232, 10.189], [-5.611, 3.558, 9.853], [-8.675, 10.329, 9.853], [-6.757, 5.976, 9.799], [2.257, 5.976, 9.799], [-4.151, 6.239, 9.484], [4.862, 6.239, 9.484], [-4.619, 12.629, 9.426], [-1.555, 5.858, 9.426], [2.596, 8.317, 8.8], [-6.418, 8.317, 8.8], [-1.872, 8.34, 8.846], [1.192, 1.57, 8.846], [-3.726, 3.977, 8.15], [-6.789, 10.748, 8.15], [-4.187, 10.36, 8.166], [-1.124, 3.589, 8.166], [-8.678, 6.296, 7.784], [0.336, 6.296, 7.784], [-1.553, 10.703, 7.892], [1.511, 3.932, 7.892], [-5.612, 5.69, 7.456], [3.402, 5.69, 7.456], [-1.098, 1.095, 7.441], [-4.162, 7.866, 7.441], [0.352, 9.311, 6.953], [-8.661, 9.311, 6.953], [-5.584, 12.683, 6.923], [-2.52, 5.912, 6.923], [1.961, 7.46, 6.247], [-7.053, 7.46, 6.247], [-2.552, 2.793, 6.05], [-5.615, 9.564, 6.05], [-2.42, 9.091, 6.084], [0.644, 2.32, 6.084], [-3.617, 11.328, 5.814], [-0.553, 4.557, 5.814], [-7.057, 4.899, 5.5], [1.957, 4.899, 5.5], [-4.392, 4.437, 5.65], [-7.456, 11.208, 5.65], [9.868, 12.679, 18.467], [6.317, 10.602, 18.191], [2.755, 8.574, 17.973], [5.116, 13.231, 18.226], [1.57, 11.102, 18.232], [3.913, 15.794, 18.28], [0.765, 15.038, 17.649], [-2.948, 12.446, 17.872], [-0.881, 17.135, 18.05], [7.688, 8.133, 18.138], [6.565, 5.848, 18.139], [8.84, 10.22, 18.628], [5.141, 8.231, 18.168], [7.441, 13.096, 18.212], [3.919, 10.947, 18.662], [0.362, 8.82, 18.41], [2.75, 13.507, 18.207], [-0.148, 12.814, 18.257], [1.855, 17.052, 18.324], [-1.815, 14.721, 18.207], [5.812, 6.946, 20.203], [8.093, 11.723, 20.258], [4.606, 9.502, 20.279], [6.923, 14.31, 20.272], [3.311, 12.415, 20.326], [-0.264, 10.432, 20.116], [2.126, 15.086, 20.177], [-1.453, 13.062, 20.229], [0.85, 17.872, 20.243], [9.444, 8.839, 20.335], [10.512, 11.243, 20.335], [7.02, 9.29, 20.27], [3.381, 7.344, 20.252], [5.705, 11.943, 20.254], [2.14, 9.869, 20.258], [4.505, 14.659, 20.275], [0.99, 12.772, 20.318], [-2.632, 10.707, 20.266], [-0.213, 15.462, 20.107], [-3.852, 13.355, 20.137], [9.937, 12.672, 22.206], [6.349, 10.641, 22.206], [2.762, 8.61, 22.206], [5.124, 13.35, 22.206], [1.536, 11.318, 22.206], [3.898, 16.058, 22.206], [0.31, 14.027, 22.206], [-3.277, 11.995, 22.206], [-0.915, 16.735, 22.206], [7.575, 7.933, 22.206], [6.394, 5.563, 22.206], [8.756, 10.303, 22.206], [5.168, 8.272, 22.206], [7.53, 13.011, 22.206], [3.943, 10.98, 22.206], [0.355, 8.949, 22.206], [2.717, 13.688, 22.206], [-0.87, 11.657, 22.206], [1.492, 16.396, 22.206], [-2.096, 14.365, 22.206], [5.781, 6.917, 24.226], [8.143, 11.657, 24.226], [4.555, 9.626, 24.226], [6.918, 14.365, 24.226], [3.33, 12.334, 24.226], [-0.258, 10.303, 24.226], [2.104, 15.042, 24.226], [-1.483, 13.011, 24.226], [0.879, 17.751, 24.226], [9.369, 8.948, 24.226], [10.55, 11.318, 24.226], [6.962, 9.287, 24.226], [3.374, 7.256, 24.226], [5.736, 11.995, 24.226], [2.149, 9.964, 24.226], [4.511, 14.704, 24.226], [0.923, 12.672, 24.226], [-2.664, 10.641, 24.226], [-0.302, 15.381, 24.226], [-3.89, 13.35, 24.226]]}, "notes_on_the_results": {"known_limit": "The work to part is the strained film's, while the metal's surface energy is the unstrained one. The contact angle, the cap on the work of adhesion and any interface energy therefore mix the two, and may be biased where the strain changes the film's area by over 5%, as it does in this cell. The size of that bias wasn't calculated. "}, "run_times": ["search of a film's placings with PET-MAD (176 atoms): 195 s on 16 vCPUs (Intel Xeon).", "r²SCAN+rVV10 relaxation of a slab, 5 runs (80 to 176 atoms): 152 to 948 s each on 16 vCPUs (AMD EPYC, Intel Xeon)."]}